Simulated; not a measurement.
{"formula": "LaScO3", "space_group": "Pnma", "property": "shifts of the vibrations at Γ with pressure", "method": {"name": "harmonic modes at Γ, from force constants by perturbation theory in r²SCAN, in cells with 2% less and more volume, with the shape and atoms relaxed", "program": "The DFT code, with our own scripts for the modes and their slopes", "known_error": "In our tests on 14 insulators without moments, half of 62 measured slopes, all under 10 cm⁻¹ per GPa, were met within 0.4, and nine in ten within 1.1."}, "notes": ["A Grüneisen parameter is −d ln ν/d ln V, and a slope is that times the frequency over the bulk modulus, both at zero pressure and 0 K.", "In our tests, two codes' Grüneisen parameters differed by up to 0.15 for lines above 170 cm⁻¹, and mostly by up to 0.4 for those from 90 to 150, and none under 90 was compared. For a line near 90 cm⁻¹ that pressure softens fast, they were −5.9 and −4.4.", "Polar modes are taken at their transverse frequencies.", "The remaining notes are on the crystal's structure and ground state.", "The gap in r²SCAN is typically 20 to 30% too narrow, by our tests."], "values": {"highest_mode_slope_cm-1_per_GPa": 6.2, "highest_mode_gruneisen_parameter": 1.54, "least_gruneisen_parameter_of_modes_from_50_cm-1": -0.06, "modes": [{"frequency_cm-1": 102, "symmetry": "Ag", "allowed_in": "Raman", "gruneisen_parameter": 1.1, "slope_cm-1_per_GPa": 0.7, "kinetic_energy_and_motion": "La 95%"}, {"frequency_cm-1": 119, "symmetry": "Ag", "allowed_in": "Raman", "gruneisen_parameter": 2.0, "slope_cm-1_per_GPa": 1.4, "kinetic_energy_and_motion": "La 63%, O 37%"}, {"frequency_cm-1": 197, "symmetry": "Ag", "allowed_in": "Raman", "gruneisen_parameter": 1.07, "slope_cm-1_per_GPa": 1.3, "kinetic_energy_and_motion": "O 59%, La 41%"}, {"frequency_cm-1": 215, "symmetry": "B2g", "allowed_in": "Raman", "gruneisen_parameter": -0.06, "slope_cm-1_per_GPa": -0.1, "kinetic_energy_and_motion": "O 99%"}, {"frequency_cm-1": 277, "symmetry": "Ag", "allowed_in": "Raman", "gruneisen_parameter": 0.51, "slope_cm-1_per_GPa": 0.8, "kinetic_energy_and_motion": "O 100%"}, {"frequency_cm-1": 346, "symmetry": "Ag", "allowed_in": "Raman", "gruneisen_parameter": 1.21, "slope_cm-1_per_GPa": 2.5, "kinetic_energy_and_motion": "O 99%"}, {"frequency_cm-1": 411, "symmetry": "Ag", "allowed_in": "Raman", "gruneisen_parameter": 1.03, "slope_cm-1_per_GPa": 2.5, "kinetic_energy_and_motion": "O 100%"}, {"frequency_cm-1": 480, "symmetry": "Ag", "allowed_in": "Raman", "gruneisen_parameter": 2.25, "slope_cm-1_per_GPa": 6.5, "kinetic_energy_and_motion": "O 100%; stretches Sc–O"}, {"frequency_cm-1": 651, "symmetry": "B2g", "allowed_in": "Raman", "gruneisen_parameter": 1.45, "slope_cm-1_per_GPa": 5.7, "kinetic_energy_and_motion": "O 100%; stretches Sc–O"}, {"frequency_cm-1": 669, "symmetry": "B3g", "allowed_in": "Raman", "gruneisen_parameter": 1.54, "slope_cm-1_per_GPa": 6.2, "kinetic_energy_and_motion": "O 100%; stretches Sc–O"}], "other_modes_as_cm-1_and_gruneisen_parameter": [[92, 1.4], [105, 1.9], [107, 1.9], [112, 1.3], [123, 2.9], [138, 2.9], [144, 1.7], [149, 2.1], [158, 2.4], [162, 1.5], [167, 2.2], [170, 0.29], [187, 1.19], [226, 1.63], [229, 0.73], [248, 0.89], [252, 1.17], [275, 0.74], [277, 0.78], [286, 0.84], [292, 1.15], [308, 1.87], [311, 1.99], [312, 1.83]], "bulk_modulus_GPa": 167, "percent_change_of_axes_for_1_percent_of_volume": {"a": 0.37, "b": 0.37, "c": 0.26}}, "structure": {"cell": {"a": 5.795, "b": 8.097, "c": 5.678}, "sites": [["La", "4c", 0.0439, 0.25, 0.4891], ["Sc", "4a", 0, 0, 0], ["O", "4c", 0.4678, 0.25, 0.5979], ["O", "8d", 0.2041, 0.5521, 0.7042]], "relaxed_in": "r²SCAN", "starting_structure": "a measured one from the Crystallography Open Database"}, "ground_state": {"method": "r²SCAN", "program": "dft", "energy_above_hull_meV_per_atom": 0, "magnetic_order": "none"}, "notes_on_the_results": {"notes": ["23 more frequencies, from 321 to 612 cm⁻¹, aren't listed.", "A separate calculation of its harmonic spectrum, by frozen waves, found no imaginary mode at its own wavevectors."]}, "run_times": {"this_property": ["r²SCAN relaxation in a fixed cell, 6 runs (20 atoms, 150 k-points): from 7 s (1 step) to 66 s (6 steps) on 16 vCPUs, summing to 3.4 min.", "r²SCAN DFPT Γ-point phonons with their ground state, 3 runs (20 atoms, 36 k-points): 3.3 to 5.3 min each on 16 vCPUs, summing to 12 min.", "Together these used 4.1 vCPU-hours."]}}